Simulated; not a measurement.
{"formula": "K3GaSe3", "space_group": "P2_1/c", "property": "refractive index and optical absorption", "method": {"name": "r²SCAN+rVV10 by independent particles, moved to HSE06's gap, without excitons, local fields, phonons or spin–orbit coupling", "program": "dft", "known_error": "In our tests on 54 crystals with direct gaps over 1.2 eV, it missed the refractive index measured below the gap by 3% on average, while Abbe numbers were about a quarter too high, and absorption near the edge was often only half the measured."}, "notes": ["The onsets share the error of HSE06's gap. In our tests on 150 semiconductors to which it gave 1 to 4 eV, HSE06 missed the measured gap by 0.3 eV on average, and was up to about 1 eV too narrow in ionic ones.", "The remaining notes are on the crystal's structure and ground state.", "The gap in r²SCAN+rVV10 is typically 20 to 30% too narrow, by our tests."], "structure": {"cell": {"a": 8.006, "b": 12.775, "c": 10.437, "beta": 127.3}, "sites": [["K", "4e", 0.1295, 0.1189, 0.4754], ["K", "4e", 0.1609, 0.0938, 0.8941], ["K", "4e", 0.368, 0.6874, 0.5812], ["Ga", "4e", 0.4348, 0.063, 0.3347], ["Se", "4e", 0.1479, 0.1828, 0.1867], ["Se", "4e", 0.34, 0.6099, 0.874], ["Se", "4e", 0.3699, 0.5535, 0.2675]], "relaxed_in": "r²SCAN+rVV10", "starting_structure": "a calculated one from the Materials Project"}, "values": {"refractive_index_at_long_wavelengths": 2.04, "electronic_permittivity": 4.17, "refractive_index_at_589_nm": 2.14, "refractive_index_at_589_nm_by_polarisation": {"along b": 2.12, "at 53° from a": 2.12, "at 16° from c": 2.17}, "birefringence_at_long_wavelengths": 0.041, "birefringence_at_589_nm": 0.05, "abbe_number": 14, "onset_of_direct_absorption_at_1_per_μm_eV": 3.4, "onset_above_band_gap_eV": 0.14, "onset_of_direct_absorption_at_10_per_μm_eV": 3.82, "direct_absorption_at_589_nm_per_μm": 0, "efficiency_of_an_ideal_solar_cell_0.5_μm_thick_by_direct_absorption_percent": 1.6}, "ground_state": {"method": "r²SCAN+rVV10", "program": "dft", "energy_above_hull_meV_per_atom": 0, "magnetic_order": "none"}, "notes_on_the_results": {"notes": ["Every transition is moved up by 0.48 eV, which makes the least direct gap 3.36 eV, as in HSE06. The band gap in HSE06 is 3.25 eV, and without phonons nothing is absorbed between the two.", "The transition across r²SCAN+rVV10's least direct gap, at Γ, is allowed: its Kane energy 2|p|²/m is 3.39 eV, as a mean over polarisations. That is summed over the 2 transitions within about 0.03 eV of the lowest. Another strong transition lies only 0.09 eV higher, and isn't counted.", "Some polarisation reaches 1 per μm at 3.37 eV, and at 3.46 eV all of them do, a spread of 0.09 eV. The first polarisation lies along b and the last at 8° from a, 90° apart.", "Up to 10 eV, the mean ε₂, smoothed by 0.1 eV, has a peak of 8.3 at 6.5 eV."]}, "run_times": {"this_property": ["HSE06 single point with band energies (28 atoms, 8 k-points, bands at 5 k-points): 39 s on 32 vCPUs (AMD EPYC).", "r²SCAN+rVV10 single point with independent-particle optics (28 atoms, 24 k-points, 324 bands, k·p interpolation between the k-points): 76 s on 16 vCPUs (AMD EPYC).", "r²SCAN+rVV10 single point with independent-particle optics (28 atoms, 24 k-points, 1 k-point for the optics, 62 empty bands): 38 s on 16 vCPUs (AMD EPYC).", "Together these used 51 vCPU-minutes."]}}